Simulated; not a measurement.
{"formula": "Ca8Cu2Ga", "space_group": "Cm", "property": "plasma frequency and Fermi velocity", "method": {"name": "r²SCAN", "program": "The DFT code and BoltzTraP2 26.3.1", "known_error": "In our tests on 28 metals, its plasma frequencies missed the measured ones by 13% in the median and were mostly too high, most of all in the magnets Fe and FeSn, at 1.7 and 2.6 times the measured."}, "notes": ["BoltzTraP2 interpolated the bands from 1370 irreducible k-points. The sums over the Fermi surface are at 300 K, without spin–orbit coupling. The plasma frequency is Drude's, unscreened. All electrons are taken to have one mean free path λ, which isn't calculated. Correlations that make electrons heavier are left out."], "structure": {"cell": {"a": 9.182, "b": 13.509, "c": 5.766, "beta": 105.04}, "sites": [["Ca", "2a", 0, 0, 0], ["Ca", "2a", 0.2652, 0, 0.6254], ["Ca", "4b", 0.1304, 0.2664, 0.8104], ["Ca", "4b", 0.3289, 0.3697, 0.3942], ["Ca", "4b", 0.4356, 0.1301, 0.2164], ["Cu", "4b", 0.1338, 0.1849, 0.3129], ["Ga", "2a", 0.6314, 0, 0.8832]], "relaxed_in": "r²SCAN", "starting_structure": "a calculated one from the Alexandria database"}, "values": {"plasma_frequency_eV": 2.19, "rms_fermi_velocity_1e5_m_per_s": 3.12, "resistivity_times_mean_free_path_1e-16_ohm_m2": 33.9, "lowest_plasma_frequency_eV": 1.98, "highest_plasma_frequency_eV": 2.29, "resistivity_times_mean_free_path_along_best_axis_1e-16_ohm_m2": 31.5, "resistivity_times_mean_free_path_along_worst_axis_1e-16_ohm_m2": 39.8}, "ground_state": {"method": "r²SCAN", "program": "dft", "energy_above_hull_meV_per_atom": 107, "magnetic_order": "none"}, "notes_on_the_results": {"notes": ["The plasma frequency is 2.29 eV along a, 2.29 along b and 1.98 normal to the ab plane, with a root mean square of 2.19. On their own k-mesh, these sums have 0.59 states per eV and atom at the Fermi level.", "The resistivity times λ is 31.5 × 10⁻¹⁶ Ω m² at 10° from a, 31.6 along b and 39.8 at 10° from the normal to the ab plane, with a harmonic mean of 33.9."]}, "run_times": {"this_property": ["r²SCAN single point with band energies, 7 runs (11 atoms, 150 k-points): from 19 s (bands at 63 k-points) to 92 s (bands at 320 k-points) on 16 vCPUs, summing to 6.0 min.", "BoltzTraP2, band interpolation and Boltzmann transport, 4 runs (11 atoms, 8 bands): from 2 s (63 irreducible k-points) to 9 s (1,370 irreducible k-points) on 4 vCPUs (AMD EPYC), summing to 17 s.", "Together these used 97 vCPU-minutes."]}}